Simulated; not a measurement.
{"formula": "BaSrF2", "space_group": "R-3m", "property": "relaxed structure and formation energy", "method": {"name": "r²SCAN", "program": "dft", "known_error": "On oxides and halides in our tests, it missed measured formation enthalpies by 0.07 eV per atom and volumes by 1% on average. Its competing phases and elements may have used any of our builds. Put on one zero, their energies agreed within 0.13 meV per atom in nine of ten, but about one magnetic run in fifty ended in another state."}, "notes": ["A learned potential took the relaxation's first steps, and DFT finished it. No distortion of lower symmetry was looked for, except any that an order of spins or orbitals brings, so the crystal may be unstable against one.", "The hull is built from a list of measured and predicted phases of these elements, in the same method. Most of those were relaxed by a learned potential and then loosely by DFT, which in a few left the potential's cell as it was.", "The states at the Fermi level are averaged over about 0.1 eV.", "The formation energy is relative to bcc Ba, fcc Sr (ferromagnetic in r²SCAN, unlike the real metal; the moments lower that metal by about 8 meV per Sr atom) and F₂ molecules.", "Our list of phases has no other structure of this formula, so none was compared."], "structure": {"cell": {"a": 4.45, "c": 19.871}, "sites": [["Ba", "3a", 0, 0, 0], ["Sr", "3b", 0, 0, 0.5], ["F", "6c", 0, 0, 0.3776]], "relaxed_in": "r²SCAN", "before_relaxation": {"source": "a calculated one from the Alexandria database", "space_group": "R-3m", "cell": {"a": 4.484, "c": 20.167}, "sites": [["Ba", "3a", 0, 0, 0], ["Sr", "3b", 0, 0, 0.5], ["F", "6c", 0, 0, 0.3787]]}}, "values": {"formation_energy_eV_per_atom": -3.101, "energy_above_hull_meV_per_atom": 79, "cohesive_energy_eV_per_atom": 4.5, "band_gap_eV": 0.0, "states_at_fermi_level_per_eV_per_atom": 0.21, "unenhanced_sommerfeld_coefficient_mJ_per_K2_per_mol_of_atoms": 0.5, "density_g_per_cm3": 3.84, "volume_Å3_per_atom": 28.4, "magnetic_order": "none", "dimensions_of_bonding": 3, "is_polar": false, "nearest_neighbours_Å": {"Sr–F": 2.43, "Ba–F": 2.72}, "neighbours": {"Ba": "6 F at 2.72 Å", "Sr": "2 F at 2.43 Å (180° apart)", "F": "1 Sr at 2.43 Å and 3 Ba at 2.72 Å"}, "lowest_mixture_of_other_formulas": [{"formula": "SrF2", "space_group": "Fm-3m", "share_of_atoms": 0.75, "formation_energy_eV_per_atom": -4.24, "structure_is_from": "the Materials Project"}, {"formula": "Ba", "share_of_atoms": 0.25}], "energy_above_that_mixture_meV_per_atom": 79}, "notes_on_the_results": {"notes": ["Through its 6 F, Ba shares edges with 6 Ba. That count leaves out Sr.", "No moments survive from a start with parallel spins.", "It has no gap, as the valence and conduction bands overlap, by at least 0.21 eV."]}, "run_times": {"relaxation_and_ground_state": ["The learned potential PET-MAD, first guess at the structure, which DFT may not use (4 atoms): 10 s on 4 vCPUs (AMD EPYC).", "r²SCAN single point, 3 runs (4 atoms): from 6 s (196 k-points, light settings) to 10 s (108 k-points, spin-polarised) on 4 vCPUs (AMD EPYC), summing to 23 s.", "r²SCAN relaxation (4 atoms, 392 k-points, 5 steps): 10 s on 4 vCPUs (AMD EPYC).", "r²SCAN relaxation (4 atoms, 2,048 k-points, 4 steps): 11 s on 16 vCPUs (AMD EPYC).", "r²SCAN single point with band energies, 3 runs (4 atoms, 392 k-points): from 7 s (bands at 23 k-points) to 10 s (bands at 30 k-points) on 4 vCPUs (AMD EPYC), summing to 27 s.", "r²SCAN single point with band energies (4 atoms, 392 k-points, bands at 665 k-points): 7 s on 16 vCPUs (AMD EPYC).", "Together these used 9.5 vCPU-minutes."]}}